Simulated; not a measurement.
{"formula": "Cs4NaCd3F12", "space_group": "Im-3m", "property": "plasma frequency and Fermi velocity", "method": {"name": "r²SCAN", "program": "The DFT code and BoltzTraP2 26.3.1", "known_error": "In our tests on 28 metals, its plasma frequencies missed the measured ones by 13% in the median and were mostly too high, most of all in the magnets Fe and FeSn, at 1.7 and 2.6 times the measured."}, "notes": ["BoltzTraP2 interpolated the bands from 35 irreducible k-points. The sums over the Fermi surface are at 300 K, without spin–orbit coupling. The plasma frequency is Drude's, unscreened. All electrons are taken to have one mean free path λ, which isn't calculated. Correlations that make electrons heavier are left out.", "These are the figures of the magnetic order that is given, and can change much with that order.", "The remaining notes are on the crystal's structure and ground state.", "Without a U, r²SCAN can turn an insulating oxide or halide with moments into a metal.", "r²SCAN can give a metal moments that are too large, or that the real one lacks, and can choose the wrong order."], "caution": "The crystal's structure or ground state is in some doubt; see the notes after the results.", "values": {"plasma_frequency_eV": 1.02, "rms_fermi_velocity_1e5_m_per_s": 1.44, "resistivity_times_mean_free_path_1e-16_ohm_m2": 71.4, "spin_polarisation_of_current_percent": -100}, "structure": {"cell": {"a": 8.935}, "sites": [["Cs", "8c", 0.25, 0.25, 0.25], ["Na", "2a", 0, 0, 0], ["Cd", "6b", 0, 0.5, 0.5], ["F", "12d", 0.25, 0, 0.5], ["F", "12e", 0.2609, 0, 0]], "relaxed_in": "r²SCAN", "starting_structure": "a calculated one from the Alexandria database"}, "ground_state": {"method": "r²SCAN", "program": "dft", "energy_above_hull_meV_per_atom": 0, "magnetic_order": "ferromagnetic", "kind_of_order_is_decided_in_this_method": false}, "notes_on_the_results": {"notes": ["The mean plasma frequency is 0.01 eV for the majority spin and 1.02 eV for the minority spin, which add in squares. In these sums the two spins have 0.00 and 0.34 states per eV and atom. With one relaxation time, the current's spin polarisation is 100%, in favour of the minority spin.", "The remaining notes are on the crystal's structure and ground state.", "The ground state's Fermi level lies about 0.1 eV below a gap of about 5.0 eV, with 1 hole between them for every 20 atoms. A functional without exact exchange, or a high symmetry, can spread out a carrier that the real crystal traps."]}, "run_times": {"this_property": ["r²SCAN single point with band energies, 3 runs (20 atoms, 7×7×7 k-mesh, spin-polarised): from 10 s (bands at 16 k-points) to 82 s (bands at 320 k-points) on 16 vCPUs, summing to 1.7 min.", "BoltzTraP2, band interpolation and Boltzmann transport, 2 runs (20 atoms, 6 bands): 5 s (16 irreducible k-points) and 5 s (35 irreducible k-points) on 4 vCPUs (AMD EPYC).", "Together these used 28 vCPU-minutes."]}}